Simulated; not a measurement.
{"formula": "SrI2", "space_group": "Pnma", "property": "lattice thermal conductivity", "of": {"temperature_K": 600}, "method": {"name": "the phonons' Boltzmann equation with three-phonon, four-phonon and isotope scattering, and wave-like tunnelling between branches, on forces from r²SCAN+rVV10", "program": "The DFT code, phono3py 4.13 and FourPhonon 1.3, with our own scripts for the force constants", "known_error": "In our tests near 300 K, some in PBEsol, crystals that were too anharmonic for this method or had imaginary modes came out at 0.3 to 4 times the measured value."}, "notes": ["An element's sites are numbered in the order in which the structure lists them.", "Wavevectors q are in the reciprocal axes of the conventional cell.", "The values leave out spin–orbit coupling.", "The remaining notes are on the crystal's structure and ground state.", "The gap of a halide in r²SCAN+rVV10 is typically 25 to 35% too narrow, by our tests.", "With spin–orbit coupling a gap in r²SCAN+rVV10 is usually too narrow, so it needn't be nearer the real one than the gap without."], "caution": "Some of these results are doubtful; see the notes after them.", "values": {"conductivity_W_per_m_K": null}, "structure": {"cell": {"a": 12.339, "b": 4.886, "c": 8.42}, "sites": [["Sr", "4c", 0.1712, 0.25, 0.13], ["I", "4c", 0.3808, 0.25, 0.8816], ["I", "4c", 0.3931, 0.25, 0.3726]], "relaxed_in": "r²SCAN+rVV10", "starting_structure": "a measured one from the Crystallography Open Database"}, "ground_state": {"method": "r²SCAN+rVV10", "program": "dft", "energy_above_hull_meV_per_atom": 0, "magnetic_order": "none"}, "notes_on_the_results": {"notes": ["The conductivity isn't settled, since in displacements as large as thermal motion's at 600 K the cubic forces are 35.6% of the harmonic ones, and we trust force constants of the lattice at rest only up to 30%. The fitted force constants give no imaginary phonon.", "Its phonons' widths are on average 8.2% of their frequencies, where we trust this perturbation theory only up to 8%. The solution itself came to 0.52 W/(m K), as a mean over directions. That and the figures below may be far off, and count as no values. In our tests, crystals that were too anharmonic mostly came out at 0.4 to 0.9 times their measured conductivities, but CuI at 4 times. The force constants were fitted to the forces in 118 randomly displaced supercells, with Born charges found by perturbation theory with r²SCAN.", "By direction, the solution came to 0.47 W/(m K) along a, 0.53 along b and 0.57 along c.", "The heat capacity is 0.98 MJ/(m³ K). In displacements as large as classical thermal motion's, the cubic forces are 36% of the harmonic ones. The strongest bonds set that figure, which says little of a loosely held atom. Over all the modes, most of which carry little heat, the phonons' widths are on average 8.2% of their frequencies. Four-phonon collisions make 14% of the scattering of those that carry the heat.", "Half of the heat is carried by phonons below 22 cm⁻¹, and nine tenths below 59, in a spectrum that reaches 153. Half is carried by free paths of over 11 nm, in modes that hold 1.1% of the heat capacity. Half is carried by phonons that are faster than 1.4 km/s, and half by those that live longer than 7.1 ps. These medians follow whichever modes still carry the heat, so more scattering can raise them.", "By frequency, in steps of 10 cm⁻¹ from zero, the shares of the heat are 13, 33, 20, 15, 7, 3, 2, 2 and 2%, with 4% above 90. By branch, counted from the lowest at each wavevector, the first 6 carry 23, 24, 24, 5, 5 and 2%, and the other 30 together 16%.", "These are the 8 modes with the largest shares of the heat on this mesh of 675 wavevectors, each with its number of equivalent wavevectors, its frequency, speed and lifetime, and their joint share: branch 3 at q = (0, 0, 1/9), ×2, 13 cm⁻¹, 3.0 km/s, 44 ps, 3.8%; branch 3 at q = (0, 1/15, 0), ×2, 11 cm⁻¹, 2.3 km/s, 44 ps, 2.4%; branch 2 at q = (1/5, 1/15, 1/9), ×8, 13 cm⁻¹, 1.7 km/s, 23 ps, 2.1%; branch 1 at q = (0, 1/15, 1/9), ×4, 9 cm⁻¹, 1.4 km/s, 60 ps, 2.1%; branch 3 at q = (0, 1/15, 1/9), ×4, 16 cm⁻¹, 2.6 km/s, 17 ps, 2.0%; branch 2 at q = (1/5, 0, 0), ×2, 9 cm⁻¹, 1.6 km/s, 54 ps, 1.8%; branch 2 at q = (0, 1/15, 0), ×2, 7 cm⁻¹, 1.6 km/s, 67 ps, 1.8%; branch 3 at q = (1/5, 0, 1/9), ×4, 19 cm⁻¹, 2.6 km/s, 12 ps, 1.7%. The modes nearest Γ also stand for the longer waves that the mesh misses, so their shares, and those of the lowest frequencies, depend on the mesh.", "It would be 14% higher without four-phonon scattering, the same with one isotope of each element, and 1% lower by relaxation times, which treat every collision as resisting the flow. Tunnelling between modes gives 21% of it, or 0.11 W/(m K), which is left out of the shares of the heat above. Our own correction for the longest sound waves, which phono3py's mesh samples poorly, gives 10% of the conductivity. In grains of 100 nm, whose walls scatter every phonon, it is 0.44 W/(m K), or 85% as much. That includes 0.11 W/(m K) of tunnelling, which was calculated again with the walls' scattering added to the modes' widths. Of the heat in those grains, tunnelling aside, half is carried below 26 cm⁻¹ and nine tenths below 70, and the lowest three branches carry 65%. With tunnelling, the conductivity within such a grain is 0.40 W/(m K) along a, 0.45 along b and 0.48 along c. Tunnelling isn't calculated again for the mean values without four-phonon scattering and with one isotope of each element, but is held at 0.11 W/(m K).", "By the fitted force constants, the lowest optical mode at Γ is 32 cm⁻¹, moving the atoms mostly along c, with 71% of its kinetic energy on I (42% on I1 and 29% on I2) and 29% on Sr; and the lowest mode of the waves that double the cell, at q = (1/2, 0, 0), is 19 cm⁻¹, moving the atoms mostly along c, with 75% of its kinetic energy on I (39% on I1 and 36% on I2) and 25% on Sr. Under 40 cm⁻¹ the fit can be off by tens of cm⁻¹, and can hide a weak instability. A mode can be low because its atoms are heavy, so these shares needn't show which atom is held most loosely.", "At 600 K its phonons are strongly damped. Heat then also shifts their frequencies, which is left out, and can change the value by a third or more.", "A separate calculation of its harmonic spectrum, by frozen waves, found no imaginary mode at its own wavevectors."]}, "run_times": {"this_property": ["Drawing of randomly displaced supercells: 1 s on 4 vCPUs (AMD EPYC).", "r²SCAN+rVV10 single point, 92 runs: from 7 s (60 atoms, 1 k-point) to 31 s (36 atoms, 2×2×2 k-mesh) on 16 vCPUs (AMD EPYC), summing to 20 min.", "r²SCAN+rVV10 single point, 30 runs: from 12 s (36 atoms, 2 k-points) to 23 s (36 atoms, 3 k-points) on 4 vCPUs (AMD EPYC), summing to 8.6 min.", "r²SCAN DFPT permittivity and Born charges with their ground state (12 atoms, 24 k-points, further k-points of its own for the field's response): 31 s on 16 vCPUs (AMD EPYC).", "phono3py and FourPhonon, phonon Boltzmann transport with three-phonon scattering and randomly sampled four-phonon processes, after a fit of force constants to given forces (12 atoms, 675 three-phonon q-points): 3.6 min on 16 vCPUs (AMD EPYC).", "Together these used 7.0 vCPU-hours."]}}